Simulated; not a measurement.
{"formula": "NaYRuH6", "space_group": "F-43m", "property": "point defect", "of": {"defect": "interstitial Na"}, "method": {"name": "HSE06 supercell at one k-point, with the atoms held where r²SCAN left them after a search in PBEsol, and corrected for its size", "program": "VASP 6.6.1, with our DFT code for the band gap and the permittivities, and pydefect 0.10.1 for the correction"}, "notes": ["Charges from +1 to −1 were calculated, in a supercell of 72 atoms whose images lie 9.9 Å apart. There, at one mean-value k-point, away from Γ, VASP relaxed seven defect structures with PBEsol, and then, with r²SCAN, the best at each charge that the defect held. A relaxation stops, often at its first step in the second functional, once it is predicted to gain under 4 meV more in the first or 8 meV in the second, and that gain is counted. One that runs out of steps may have up to 50 meV left. The size correction (after Kumagai and Oba) uses a static permittivity of 11.8.", "This method can miss carriers that trap themselves on low-spin Co in its oxides, so it may miss one on Ru here, and a shallow level may in truth be deep.", "Only its likeliest places were calculated, so a lower one may have been missed. Only the nearest neighbours are listed, so longer bonds may be left out.", "A shallow level's depth isn't the hybrid's own, since the model takes its mass and permittivity from the study in r²SCAN. In such a compound of Ru, HSE06's gap may be too wide as well as too narrow, and the levels' depths err with it.", "The remaining notes are on the crystal's structure and ground state.", "The gap in r²SCAN is typically 20 to 30% too narrow, by our tests."], "caution": "Some of these results are doubtful; see the notes after them.", "values": {"host_band_gap_eV": 3.95, "stable_charges": [1, 0], "transition_levels": [{"charges": "+1/0", "above_valence_band_eV": 3.88, "below_conduction_band_eV": 0.07, "kind": "shallow donor"}]}, "structure": {"cell": {"a": 6.994}, "sites": [["Na", "4a", 0, 0, 0], ["Y", "4b", 0.5, 0.5, 0.5], ["Ru", "4c", 0.25, 0.25, 0.25], ["H", "24g", 0.0075, 0.25, 0.25]], "relaxed_in": "r²SCAN", "starting_structure": "a calculated one, made by putting other elements into a structure from the Materials Project or the Crystallography Open Database and relaxing it with the learned potential PET-OMat"}, "ground_state": {"method": "r²SCAN", "program": "our DFT code", "energy_above_hull_meV_per_atom": 0, "magnetic_order": "none"}, "notes_on_the_results": {"notes": ["VASP then ran HSE06 on two of the defect's structures and on the perfect cell, with the atoms held. Those are the states that were stable in r²SCAN or might become so, and the hybrid hasn't tested any other charge. The valence-band top is the perfect cell's highest level, moved by r²SCAN's step from its k-point to the true top, and the gap of 3.9 eV is HSE06's by our DFT code.", "As the Fermi level rises through the gap, the defect's charge goes from +1 to 0. (+1/0) is shallow: no deeper state of its electron was found, and a hydrogen-like model with a calculated band mass of 0.66 free-electron masses binds it by roughly 0.065 eV. No negative state was found to be stable in the gap.", "Counting from the valence-band top, the study from r²SCAN's energies, in the same gap, has (+1/0) shallow, about 0.065 eV from the conduction-band bottom by a hydrogen-like model.", "At a charge of +1, it has 6 H at 1.87 Å.", "In HSE06 some of the charge is in a band at a charge of 0, so that state is left out.", "These further numbers aren't settled. A state at a charge of 0 isn't counted, since some of the charge is in a band. If it is counted, then by HSE06's own states, at +1 and 0, (+1/0) lies 0.04 eV inside the conduction band. The energy of so spread an electron depends on the cell. At its one k-point, the perfect crystal's lowest empty level lies 0.43 eV above the conduction-band bottom, and the electron gains up to 0.19 eV by exchange with itself."], "on_the_method": {"known_error": "This sort of defect wasn't checked systematically, but donors' levels deeper than 0.1 eV were 0.3 eV from measured ones on average, and anion vacancies' 0.5 eV."}}, "run_times": {"this_property": ["Our DFT code, r²SCAN single point (9 atoms, 5×5×5 k-mesh): 5 s on 4 vCPUs (Intel Xeon).", "Our DFT code, HSE06 single point with band energies (9 atoms, 5×5×5 k-mesh, bands at 3 k-points): 11 s on 16 vCPUs (Intel Xeon).", "Our DFT code, r²SCAN single point with band energies (9 atoms, 6×6×6 k-mesh, bands at 4 k-points): 8 s on 4 vCPUs (Intel Xeon).", "Our DFT code, r²SCAN DFPT Γ-point phonons, permittivity and Born charges with their ground state (9 atoms, 6×6×6 k-mesh, further k-points of its own for the field's response): 20 s on 16 vCPUs (Intel Xeon).", "pydefect, finite-size charge corrections, 8 runs: 2 to 4 s each on 4 vCPUs, summing to 19 s.", "Its runs, timed or not, include those on the perfect crystal, and the semilocal search for the defect's structures."]}}